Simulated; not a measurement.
{"formula": "BaSr3Ti4O12", "space_group": "P4/mmm", "property": "Bader charges", "method": {"name": "r²SCAN, with Bader's analysis of the density", "program": "our DFT code", "known_error": "In our tests on over 100 crystals, our DFT code's and VASP's mean charges of an element differed by 0.01 e in the median, and by about 0.3 e at most, in perchlorates, where our DFT code's match a calculation with all the electrons."}, "notes": ["A Bader charge is not an oxidation state: in a salt it's usually smaller, and in an alloy it also counts how the atoms share the space.", "Our own script averages the atoms' charges, and gives any maximum of the density on a bond between two like atoms of a non-metal or metalloid to those atoms.", "The remaining notes are on the crystal's structure and ground state.", "The gap in r²SCAN is typically 20 to 30% too narrow, by our tests."], "structure": {"cell": {"a": 3.929, "c": 15.716}, "sites": [["Ba", "1a", 0, 0, 0], ["Sr", "1b", 0, 0, 0.5], ["Sr", "2g", 0, 0, 0.2524], ["Ti", "2h", 0.5, 0.5, 0.1288], ["Ti", "2h", 0.5, 0.5, 0.3762], ["O", "1c", 0.5, 0.5, 0], ["O", "1d", 0.5, 0.5, 0.5], ["O", "2h", 0.5, 0.5, 0.2522], ["O", "4i", 0, 0.5, 0.1305], ["O", "4i", 0, 0.5, 0.3762]], "relaxed_in": "r²SCAN", "starting_structure": "a calculated one from the Materials Project"}, "values": {"mean_charges_e": {"Ba": 1.56, "Sr": 1.63, "Ti": 2.33, "O": -1.32}, "mean_basin_volumes_Å3": {"Ba": 20.0, "Sr": 15.5, "Ti": 6.7, "O": 12.4}}, "ground_state": {"method": "r²SCAN", "program": "our DFT code", "energy_above_hull_meV_per_atom": 4, "magnetic_order": "none"}, "run_times": {"this_property": ["Our DFT code, r²SCAN single point with Bader charges (20 atoms, 196 k-points): 22 s on 4 vCPUs (AMD EPYC)."]}}